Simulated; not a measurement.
{"formula": "C3H3InO6", "space_group": "P6_3", "property": "orbital make-up of the electronic states", "method": {"name": "r²SCAN+rVV10, with Löwdin's projections of the states", "program": "our DFT code", "known_error": "In our tests on 61 crystals, our DFT code and VASP agreed within 0.05 eV on a centre and 1 point on a share nine times in ten, but another choice of orbitals often changes a share by 10 to 60% of itself, and typically moves a centre by 0.1 eV, or by 0.3 for an early metal's d and 0.7 for a metal's p."}, "notes": ["Our DFT code projects the states on free atoms' orbitals, made orthogonal by Löwdin's method, and our own script averages over energy, so counts and shares are approximate.", "A shell's centre is the mean energy of the middle 80% of its filled states, over all its element's atoms, and its marks are the means around their 10% and 90% points. Its count includes its share of the bonds, so a formally empty shell has one too.", "What a shell has below the lowest energy that is counted, as in the 2s bands of N, O and F, is left out, so its count can be short.", "Energies are from the valence-band top, and states are counted down to −12 eV, or −17 for In 5s. A shell may have gaps between its marks, so its centre is a mean and needn't be a level. Weight in a distant band can pull a mark far out, and the centre too.", "The shares of the highest filled and the lowest empty state are means over any states that are degenerate with them. Those within 0.3 eV can differ, since a flatter band nearby can outweigh that state.", "The rest of the states lies in shells that aren't named, such as most elements' outer s, or in no orbital, as between the atoms.", "These states are calculated without spin–orbit coupling, which would split In 5p.", "The remaining notes are on the crystal's structure and ground state.", "The gap in r²SCAN+rVV10 is typically 20 to 30% too narrow, by our tests."], "structure": {"cell": {"a": 12.521, "c": 6.734}, "sites": [["In", "6c", 0.0199, 0.3458, 0], ["H", "6c", -0.0148, 0.1419, 0.6744], ["H", "6c", 0.2039, 0.6971, 0.788], ["H", "6c", 0.2197, 0.5382, 0.268], ["C", "6c", 0.0802, 0.2182, 0.6601], ["C", "6c", 0.1251, 0.6066, 0.8239], ["C", "6c", 0.2243, 0.7639, 0.2827], ["O", "6c", 0.0196, 0.5775, 0.7601], ["O", "6c", 0.0477, 0.8485, 0.5531], ["O", "6c", 0.1124, 0.3187, 0.7478], ["O", "6c", 0.1469, 0.5374, 0.9313], ["O", "6c", 0.1555, 0.6815, 0.4043], ["O", "6c", 0.1736, 0.3647, 0.1812]], "relaxed_in": "r²SCAN+rVV10", "starting_structure": "a measured one from the Crystallography Open Database"}, "values": {"filled_shells": {"In 5s": {"electrons_per_atom": 0.6, "centre_eV": -5.76, "lower_mark_eV": -9.1, "upper_mark_eV": -1.9}, "In 5p": {"electrons_per_atom": 0.8, "centre_eV": -4.77, "lower_mark_eV": -8.3, "upper_mark_eV": -1.0}, "H 1s": {"electrons_per_atom": 0.8, "centre_eV": -5.24, "lower_mark_eV": -9.0, "upper_mark_eV": -0.4}, "C 2p": {"electrons_per_atom": 1.9, "centre_eV": -5.55, "lower_mark_eV": -8.5, "upper_mark_eV": -3.6}, "O 2p": {"electrons_per_atom": 4.7, "centre_eV": -2.89, "lower_mark_eV": -7.0, "upper_mark_eV": -0.5}}, "shares_within_0.3_eV_of_the_valence_band_top_percent": {"O 2p": 84, "H 1s": 8, "C 2p": 2, "the rest": 4}, "shares_within_0.3_eV_of_the_conduction_band_bottom_percent": {"C 2p": 50, "O 2p": 31, "In 5s": 9, "In 5p": 2, "H 1s": 1, "the rest": 7}, "shares_of_the_highest_filled_state_percent": {"O 2p": 80, "H 1s": 11, "C 2p": 3, "the rest": 5}, "shares_of_the_lowest_empty_state_percent": {"C 2p": 59, "O 2p": 32, "In 5p": 2, "the rest": 7}}, "ground_state": {"method": "r²SCAN+rVV10", "program": "our DFT code", "energy_above_hull_meV_per_atom": 130, "magnetic_order": "none"}, "run_times": {"this_property": ["Our DFT code, r²SCAN+rVV10 single point with density of states (78 atoms, 36 k-points, 225-point k-mesh for the density of states): 3.1 min on 16 vCPUs (AMD EPYC)."]}}